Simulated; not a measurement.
{"title": "Ligand's substitution by a radical, on hydroxylated anatase TiO₂(001), with 4.7 terminal OH per nm²: first TiCl₄ binds at O–H and loses Cl as HCl; and in this step the radical O replaces the grafted group's Cl, which leaves as a radical", "sort": "ligand's substitution by a radical", "process": "Steps of this sort occur in a plasma's half-cycle of atomic layer deposition. These molecules and this surface are one of many combinations that were calculated for comparison, and need not be a working process.", "equation": "O–TiCl₃* + O → O–TiOCl₂* + Cl", "notation": "A star marks what is bound to the surface. The atoms before a grafted atom count the surface's hydrogens that its ligands have taken, and it may be bonded to more.", "surface": "hydroxylated anatase TiO₂(001), with 4.7 terminal OH per nm², carrying the product of O–H* + TiCl₄ → O–TiCl₃* + HCl. Its Ti atom is bonded to one O and one OH of the face's own", "molecules": ["TiCl₄, titanium tetrachloride", "O, oxygen atom"], "series": [{"series": "on several surfaces: first TiCl₄ binds at X–H and loses Cl as HCl; and in this step the radical O replaces the grafted group's Cl, which leaves as a radical", "what_changes": "the surface", "here": "hydroxylated anatase TiO₂(001), with 4.7 terminal OH per nm²"}, {"series": "on hydroxylated anatase TiO₂(001), with 4.7 terminal OH per nm²: first TiL₄ binds at O–H and loses L as HL; and in this step the radical O replaces the grafted group's L, which leaves as a radical", "what_changes": "the ligand L", "here": "Cl"}, {"series": "on hydroxylated anatase TiO₂(001), with 4.7 terminal OH per nm²: first TiCl₄ binds at O–H and loses Cl as HCl; and in this step the radical R replaces the grafted group's Cl, which leaves as a radical", "what_changes": "the radical R", "here": "O"}], "method": {"slab": "The slab was cut from the bulk crystal, with 4 trilayers, of which the lowest 2 are held. Split water has opened every third row of its Ti–O–Ti bridges, at places that were sought with the learned potential PET-MAD and ranked in r²SCAN+rVV10. Its back has the same ending, which is held too. The cell has r²SCAN+rVV10's own lattice constants. The spacing of the opened rows is this cell's, and the slab leaves out the real clean face's reconstruction. One OH in six gives no hydrogen bond. For this record DFT relaxed all but the 63 held atoms of the slab's 129 (Ti₃₇H₁₁O₇₈Cl₃), in a periodic cell of 11.33 by 11.33 Å at 90° (1.28 nm²) that is 27.5 Å high.", "dft": "Plane-wave PAW DFT in our DFT code, with a cutoff of 540 eV (around which the plane waves fade out), a 2×2 mesh of k-points shifted from Γ by 0.5 and 0.5 of a step, Gaussian smearing of 0.01 eV and a dipole correction. Each gas is one molecule in a box, at the same cutoff. Structures were converged on r²SCAN+rVV10's own forces, to 0.03 eV/Å unless a doubt says otherwise, by our optimiser, in which a learned potential only chooses the next point. Each energy is then a single point with a search for lower electronic states, magnetic ones included. The values in HSE06-D3(BJ), rev-vdW-DF2, RPBE and ωB97M-V are such single points on r²SCAN+rVV10's structures, and not those methods' own minima or saddles. RPBE has no dispersion term, so can put a state that dispersion binds, as it does a large adsorbed molecule, far too high.", "search": "Paths were searched with the potential PET-MAD (PET-MAD-S 1.6, learned from r²SCAN without spin), with D3(BJ) added. From 3 choices of reacting atoms it relaxed 160 poses with the bonds half made, tried to climb from 0 of them to saddles, and drove the bonds from 52 other starts, and found 0 paths. A path, or another reaction altogether, may exist.", "zero_point_terms": "They are harmonic, from the vibrations of 8 atoms at and around the reacting bonds, with all the others held. Each is for r²SCAN+rVV10's own states, and needn't suit a method whose value is between others.", "warnings": "The optimiser's points go through the program's interface for dynamics, which can warn of a trajectory's energy whenever the search jumps to an unrelated structure. A real change of electronic state at a given structure shows against its single point, and is then listed as a doubt."}, "known_errors": ["This sort of step hasn't been checked against measurements. Where 17 of our saddles' energies from the gas were set against experiments, mostly for small molecules on silicon and metals, r²SCAN+rVV10 was off by 0.38 eV on average (70% of their mean size), and too low in 16. On the same structures the error was 0.30 eV (55%) in rev-vdW-DF2, 0.28 eV (51%) in RPBE.", "In 97 random steps of this kind, searched with one potential, a second search with twice the tries found a path more than 0.1 eV lower, or one with no barrier, in 16, where barriers averaged 0.9 eV. Three slower ones hadn't ended, and neither search can find a mechanism that wasn't among its routes.", "On our structures, mostly of non-metals, VASP's single points repeated 133 of r²SCAN+rVV10's barriers to 0.008 eV on average (1% of their mean size), and 159 reaction energies to 0.012 eV (1%). A finer k-mesh moved such values by under 0.01 eV on average (under 1%), and by 0.17 eV at most.", "Energies are electronic ones, extrapolated to no smearing, with no zero-point, thermal or entropy terms and no spin–orbit coupling. They hold for this slab and coverage, and the slab's size wasn't varied for this case."], "reacting_bonds": {"where_the_product's_search_began": "at the grafted Ti", "bonds_to_form": ["Ti126–O130"], "bonds_to_break": ["Ti126–Cl129"]}, "outcome": "No path for this step was found, so the barrier is unknown. One search ended thus: “The search with the potential found no path.” The product is the lowest that a separate search with the potential found, relaxed by DFT.", "values": [{"quantity": "barrier", "definition": "No path was found.", "eV": null}, {"quantity": "reaction energy", "definition": "The energy of the products apart less that of the reactants apart. It's negative where the step releases energy.", "eV": {"r²SCAN+rVV10": -0.21, "HSE06-D3(BJ)": -0.11, "rev-vdW-DF2": -0.71, "RPBE": -1.07, "ωB97M-V": -0.1}, "agreement": "The slab's 4 methods with dispersion agree on the sign, and span 0.61 eV, or 290% of r²SCAN+rVV10's value. RPBE, without dispersion, has the same sign as r²SCAN+rVV10.", "zero_point_term_to_add_eV": {"r²SCAN+rVV10": 0.03}}], "states": {"about": "All of these are r²SCAN+rVV10's, unless a key names another method. An atom's number is its place in the cell, and a bonded neighbour is any atom within about 1.3 times the sum of the covalent radii, which at a saddle can be a mere contact. Stiff vibrations are the harmonic ones above 1300 cm⁻¹, of the atoms around the reacting bonds alone. Atoms' moments are Hirshfeld's. A slab's gap and edges are those of the whole thin slab at its k-points, surface states and underside included, so they aren't the material's own. Those points omit Γ, so they can overstate even the slab's gap, and serve only to compare states. The dipole is the whole cell's, and is positive where its positive end is on top.", "in_order": [{"state": "the surface before the step", "is": "a minimum", "lengths_Å": {"Ti126–Cl129": 2.25}, "stiff_vibrations_per_cm": [3822], "bonded_neighbours_Å": {"Ti126": "O116 1.81, O122 1.98, Cl127 2.19, Cl129 2.25, Cl128 2.34", "Cl129": "Ti126 2.25"}, "bader_charges_e": {"Ti126": 2.17, "Cl129": -0.58}, "gap_eV": {"r²SCAN+rVV10": 2.81, "HSE06-D3(BJ)": 3.82}, "band_edges_from_the_vacuum_eV": {"r²SCAN+rVV10": {"highest_filled": -8.02, "lowest_empty": -5.21}, "HSE06-D3(BJ)": {"highest_filled": -8.66, "lowest_empty": -4.83}}, "dipole_e_Å": -0.21}, {"state": "the arriving gas", "is": "an atom of O", "bonded_neighbours_Å": {"O130": "none"}, "bader_charges_e": {"O130": 0.0}, "moments_muB": {"molecule": 2.0, "O130": 2.0}}, {"state": "the surface after the step", "is": "a minimum", "lengths_Å": {"Ti126–O130": 1.66}, "stiff_vibrations_per_cm": [3792], "bonded_neighbours_Å": {"Ti126": "O130 1.66, O116 1.82, O122 2.00, Cl128 2.40, Cl127 2.44", "O130": "Ti126 1.66"}, "bader_charges_e": {"Ti126": 2.19, "O130": -1.0}, "moments_muB": {"cell": 1.0, "Cl128": 0.51, "Cl127": 0.48}, "gap_eV": {"r²SCAN+rVV10": 1.54, "HSE06-D3(BJ)": 2.66}, "band_edges_from_the_vacuum_eV": {"r²SCAN+rVV10": {"highest_filled": -8.05, "lowest_empty": -6.51}, "HSE06-D3(BJ)": {"highest_filled": -8.79, "lowest_empty": -6.13}}, "dipole_e_Å": -0.12, "other_bonds_since_the_reactants": "Ti105–Cl128 parted"}, {"state": "the leaving gas", "is": "an atom of Cl", "bonded_neighbours_Å": {"Cl129": "none"}, "bader_charges_e": {"Cl129": 0.0}, "moments_muB": {"molecule": 1.0, "Cl129": 1.0}}]}, "structures": {"about": "Positions in Å of the reacting groups and the atoms that hold them, with the vacuum along +z. The slab is periodic in its plane, so two bonded atoms may be printed a cell apart. The minima and saddles are r²SCAN+rVV10's.", "the surface before the step": "O116 -0.03 4.03 16.19; O122 -0.01 1.89 17.45; Ti126 0.11 3.80 17.98; Cl127 -1.73 3.83 19.17; Cl128 0.65 6.08 18.08; Cl129 1.92 3.26 19.21", "the surface after the step": "O116 0.01 4.76 16.68; O122 -0.08 2.12 17.35; Ti126 0.42 3.86 18.22; Cl127 -0.67 3.00 20.23; Cl128 -0.32 5.54 19.77; O130 2.07 3.77 18.35"}, "run_times": ["search for the lowest product with the learned potential PET-MAD and D3(BJ), 2 runs (130 to 131 atoms): 756 to 765 s each on 16 vCPUs (AMD EPYC).", "first guesses at the step's saddles with the learned potential PET-MAD and D3(BJ) (131 atoms): 364 s on 16 vCPUs (Intel Xeon).", "relaxations with a learned potential, and not DFT (129 atoms): 53 s on one shared H100.", "checks of the proposed structures with the learned potential PET-MAD and D3(BJ) (131 atoms): 106 s on 8 vCPUs (AMD EPYC).", "r²SCAN+rVV10 relaxation in our DFT code, with the learned potential PET-MAD choosing the steps, 8 runs (126 to 129 atoms): 73 to 4,338 s each on 16 vCPUs (AMD EPYC, Intel Xeon).", "r²SCAN+rVV10 single point in our DFT code, with a search for lower electronic states, 8 runs (126 to 129 atoms): 210 to 456 s each on 16 vCPUs (AMD EPYC, Intel Xeon).", "r²SCAN+rVV10 relaxation of a molecule in our DFT code, with the learned potential PET-MAD choosing the steps, 3 runs (1 to 5 atoms): 19 to 76 s each on 8 vCPUs (AMD EPYC).", "r²SCAN+rVV10 single point of a molecule in our DFT code, with a search for lower electronic states, 3 runs (1 to 5 atoms): 25 to 132 s each on 8 vCPUs (AMD EPYC).", "search for the step's paths with the learned potential PET-MAD and D3(BJ) (130 atoms): 4,617 s on 16 vCPUs (AMD EPYC).", "rev-vdW-DF2 single point of a molecule in our DFT code, with a search for lower electronic states, 2 runs (1 atoms): 21 to 61 s each on 8 vCPUs (AMD EPYC).", "RPBE single point of a molecule in our DFT code, with a search for lower electronic states, 2 runs (1 atoms): 10 to 25 s each on 8 vCPUs (AMD EPYC).", "HSE06-D3(BJ) single point of a molecule in our DFT code, with a search for lower electronic states, 2 runs (1 atoms): 10 to 29 s each on 8 vCPUs (AMD EPYC).", "ωB97M-V single point of a molecule in our DFT code, with a search for lower electronic states, 2 runs (1 atoms): 20 to 355 s each on 8 vCPUs (AMD EPYC, Intel Xeon).", "rev-vdW-DF2 single point in our DFT code, with a search for lower electronic states, 2 runs (129 atoms): 104 to 425 s each on 16 vCPUs (AMD EPYC, AMD EPYC 9755).", "RPBE single point in our DFT code, with a search for lower electronic states, 2 runs (129 atoms): 93 to 294 s each on 16 vCPUs (AMD EPYC, Intel Xeon 6975P-C).", "HSE06-D3(BJ) single point in our DFT code, with a search for lower electronic states (129 atoms): 32 s on one H200.", "ωB97M-V single point in our DFT code, with a search for lower electronic states (129 atoms): 91 s on one H200.", "HSE06-D3(BJ) single point in our DFT code, with a search for lower electronic states (129 atoms): 35 s on one H100.", "ωB97M-V single point in our DFT code, with a search for lower electronic states (129 atoms): 98 s on one H100.", "r²SCAN+rVV10 force constants by finite differences in our DFT code, 2 runs (129 atoms): 2,644 to 2,879 s each on 16 vCPUs (Intel Xeon, Intel Xeon 6975P-C).", "r²SCAN+rVV10 force constants by finite differences in our DFT code, 2 runs (1 atoms): 32 to 90 s each on 8 vCPUs (AMD EPYC).", "r²SCAN+rVV10 search for saddles and their ends in our DFT code, with the learned potential PET-MAD choosing the steps (130 atoms): 54,027 s on 16 vCPUs (Intel Xeon)."]}